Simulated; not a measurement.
{"formula": "ZrTe4", "space_group": "P4/mcc", "property": "electron–phonon coupling and superconductivity", "method": {"name": "Harmonic phonons and their coupling to the electrons by linear response in r²SCAN, without spin–orbit coupling, and then the isotropic Eliashberg equations, with an assumed μ* of 0.13, the conventional value (arXiv:cond-mat/9604124), which we take at the phonons' root mean square energy", "program": "dft", "known_error": "In our tests on 39 superconductors it gave 0.3 to 5.5 times the measured transition temperature, and typically 1.3 times, on 20 its λ was typically 1.5 times the value inferred from experiment, and a few metals that hardly superconduct, or don't, got transitions of up to 12 K."}, "notes": ["The mesh of phonons stands for a supercell 12 Å wide. The electrons' smearing of 0.4 eV, with which the phonons were calculated, can hide a weak charge-density wave. For the sums over the Fermi surface, the phonons and their coupling were interpolated onto a much denser mesh.", "A transition temperature of zero means that none was found down to 0.1 K."], "structure": {"cell": {"a": 6.582, "c": 7.273}, "sites": [["Zr", "2a", 0, 0, 0.25], ["Te", "8m", 0.141, 0.3336, 0]], "relaxed_in": "r²SCAN+rVV10", "starting_structure": "a calculated one, made by putting other elements into a structure from the Materials Project or the Crystallography Open Database and relaxing it with the learned potential PET-OMat"}, "values": {"electron_phonon_coupling_lambda": 0.2, "lambda_by_the_element_that_moves": {"Zr": 0.03, "Te": 0.17}, "three_lowest_branches_share_of_lambda_percent": 23, "most_strongly_coupled_share_of_the_zone_that_gives_half_of_lambda_percent": 32, "superconducting_temperature_K": 0.0, "superconducting_temperature_at_other_mu_star_K": {"0.10": 0, "0.16": 0}, "superconducting_temperature_anisotropic_K": 0.0, "sommerfeld_coefficient_with_phonon_enhancement_mJ_per_K2_per_mol_of_formula_units": 3.0, "states_of_both_spins_at_fermi_level_per_eV_per_atom": 0.21, "plasma_energy_eV": 1.7, "root_mean_square_fermi_speed_1e6_m_per_s": 0.41, "coupling_weighted_logarithmic_mean_phonon_energy_meV": 10, "coupling_weighted_root_mean_square_phonon_energy_meV": 13, "lambda_times_mean_square_phonon_energy_meV2": 33, "phonon_energy_below_which_half_of_lambda_lies_meV": 12, "highest_phonon_energy_meV": 27}, "ground_state": {"method": "r²SCAN+rVV10", "program": "dft", "energy_above_hull_meV_per_atom": 19, "magnetic_order": "none"}, "notes_on_the_results": {"notes": ["The values aren't for the structure given, but for the one to which it relaxes again in r²SCAN without dispersion forces, where its volume is 3.5% larger.", "With an eighth of the points on the mesh for the Fermi surface, λ comes out 6% higher. That is usually mostly the coarser mesh's own error, and no error bar. The full mesh's density of states is within 3% of the converged one. The phonons' own mesh wasn't refined. At q = (0, 0, 0.5), q = (0.5, 0, 0) and q = (0.5, 0.5, 0.5) in the reciprocal axes of the cell that is given, where a distortion would double the primitive cell, the phonons are merely interpolated, so an instability there could be missed."]}, "run_times": {"this_property": ["r²SCAN single point, 2 runs (10 atoms): 8 s (36 k-points) and 32 s (288 k-points) on 4 vCPUs (Intel Xeon).", "r²SCAN relaxation (10 atoms, 128 k-points, 6 steps): 11 s on 16 vCPUs (Intel Xeon).", "r²SCAN DFPT electron–phonon coupling with its ground state, Boltzmann resistivity and Eliashberg equations (10 atoms, 108 k-points, 4-point q-mesh, 2,048-point fine k- and q-mesh): 25 min on 60 vCPUs (AMD EPYC).", "Together these used 25 vCPU-hours."]}}